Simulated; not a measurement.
{"material": "amorphous Ge₃₀S₄₀Se₃₀", "nominal_atomic_percent": {"Ge": 30.0, "S": 40.0, "Se": 30.0}, "how_its_cells_were_made": "A learned potential (a NEP) cooled 6 melts of about 100 atoms (starting temperature 1200 K) at 0.7 K/ps, under 0.3 GPa, and another, PET-MAD, annealed them. VASP, in r²SCAN+rVV10 without spin, then relaxed each glass's atoms and volume at 0 K. The melts were cooled under a load, which was chosen to bring six trial glasses near their measured densities. So fast a quench leaves more disorder than a real glass has, and the composition may really crystallise or unmix.", "cells": 6, "density": {"method": "The volume that VASP's r²SCAN+rVV10 gave after the learned potential's quench.", "known_error": "It was about 4% under the measured density in 32 chalcogenide glasses and films.", "g_per_cm3": 3.31}, "thermal_conductivity": {"method": "Calculated by the harmonic theory of Allen and Feldman, in r²SCAN+rVV10 without spin, by our plane-wave PAW DFT code. That relaxed each cell's atoms again at its volume, to 0.003 eV/Å, and found its force constants by perturbation theory, at 300 eV and Γ. They were interpolated to 4×4×4 wavevectors, with the long-ranged forces of the Born charges. A mode's diffusivity sums its couplings to the others by the heat flux, and we gave that sum's delta function a Gaussian's standard deviation of 0.53 to 0.55 meV, which is four spacings of the lower half of the modes. The modes have Bose–Einstein statistics, and the structure is frozen at every temperature. Anharmonicity, the long free paths of sound waves, any electrons' heat and a film's interfaces are left out.", "known_error": "It usually reads low, and it failed its check on changes. For about 35 chalcogenide glasses and films at room temperature, it gave a median of about 0.75 of the measured value, and 0.6 to 1.15 for eight in ten. Most bulk selenides read about 0.7, as did Ge₂Sb₂Te₅, the best-measured film, while one laboratory's films and two Te-rich glasses mostly read high. It followed the changes among bulk Ge–Ga–Se glasses, but among like tellurides it did worse than assuming none. Other temperatures are unchecked, and many such glasses soften or crystallise below 600 K.", "numerical_tests": "In tests on about ten chalcogenide cells, another k-point moved the value at 300 K by up to 4%, and the recommended 500 eV by about 1% at most. Leaving out the Born charges' forces lowered it by 2 to 6%. VASP's force constants, with our own sum, gave 7% more in one cell. Twice the atoms moved GeSe₂'s by −1 ± 3%.", "cautions": ["Some of these results are doubtful; see the notes after them."], "at_300_k_w_per_m_k": 0.165, "its_standard_error_over_the_cells": 0.004, "by_cell_at_300_k_w_per_m_k": {"1": 0.165, "2": 0.158, "3": 0.154, "4": 0.181, "5": 0.158, "6": 0.174}, "thermal_diffusivity_at_300_k_mm2_per_s": 0.129, "by_temperature_w_per_m_k": {"100 K": 0.139, "150 K": 0.152, "200 K": 0.159, "250 K": 0.163, "300 K": 0.165, "400 K": 0.168, "500 K": 0.169, "600 K": 0.17}, "notes_on_the_results": {"cautions": ["In cell 5, some interpolated modes away from Γ are imaginary, and are left out."]}}, "minimum_thermal_conductivity": {"method": "Cahill and Pohl's formula, for comparison, with the speeds of sound from Voigt's averages of VASP's r²SCAN+rVV10 elastic constants. For those a learned potential proposed how the ions follow a strain.", "known_error": "It reads high. For about 35 chalcogenides, the value at 300 K was a median 1.3 times the measured one, and 1.1 to 2.1 for eight in ten. Such cells' Young's moduli average about 14% under the measured ones, so the speeds are probably a little low.", "longitudinal_and_transverse_speeds_km_per_s": [2.42, 1.36], "at_300_k_w_per_m_k": 0.3, "at_high_temperature_w_per_m_k": 0.3}, "thermodynamics": {"method": "Our harmonic sums over the same r²SCAN+rVV10 modes of our DFT code, at constant volume.", "known_error": "They weren't checked against measurements. They leave out anharmonicity, expansion, the glass transition and the configurational entropy.", "heat_capacity_j_per_g_k": {"100 K": 0.242, "150 K": 0.308, "200 K": 0.348, "250 K": 0.372, "300 K": 0.387, "400 K": 0.404, "500 K": 0.412, "600 K": 0.417}, "vibrational_entropy_at_300_k_j_per_k_and_mole_of_atoms": 34.3, "zero_point_energy_mev_per_atom": 37.2}, "vibrations": {"method": "Our sums over the same harmonic r²SCAN+rVV10 modes and Allen–Feldman diffusivities of our DFT code, with the cells pooled. A participation ratio is 1 where all atoms share a mode's energy equally.", "known_error": "They weren't checked against measurements. In four cells of various glasses, VASP's wavenumbers agreed within about 5 cm⁻¹ (root mean square). So small a cell describes the lowest band poorly, and overstates a localised mode's participation ratio.", "columns": ["per cent of the modes", "their mean diffusivity in mm²/s", "per cent of the conductivity at 300 K", "their mean participation ratio at Γ", "per cent of the infrared intensity at Γ, by the Born charges of every cell"], "by_wavenumber_per_cm": {"0 to 50": [10.9, 0.372, 34.7, 0.4, 0.2], "50 to 100": [19.0, 0.209, 33.7, 0.43, 1.2], "100 to 150": [16.8, 0.117, 16.4, 0.36, 4.0], "150 to 200": [9.5, 0.059, 4.5, 0.24, 4.0], "200 to 250": [6.9, 0.018, 1.0, 0.1, 6.8], "250 to 300": [9.4, 0.031, 2.2, 0.12, 15.8], "300 to 350": [7.0, 0.028, 1.4, 0.09, 20.7], "350 to 400": [13.0, 0.057, 4.9, 0.15, 36.6], "400 to 450": [7.2, 0.029, 1.3, 0.1, 10.2], "450 to 500": [0.3, 0.002, 0.0, 0.02, 0.6], "500 to 550": [0.1, 0.0, 0.0, 0.02, 0.0]}}, "dielectric_response": {"method": "Perturbation theory in r²SCAN+rVV10 by our DFT code, on one shifted k-point, with the ions' part from the harmonic modes at Γ. One soft mode can dominate that part in a cell, so these are medians over every cell.", "known_error": "These weren't checked against measurements, and defect levels in a quenched cell's gap can inflate them. In 99 chalcogenide cells the electronic constant was a median 6% above that of a method in VASP, and the static one 9%.", "electronic_dielectric_constant": 5.03, "static_dielectric_constant": 6.75, "mean_born_charges_e": {"Ge": 2.46, "S": -1.26, "Se": -0.8}}, "run_times": ["r²SCAN+rVV10 relaxation, perturbation theory with a field and Allen–Feldman sums in our DFT code, 6 runs (100 atoms): 658 to 845 s each on 16 vCPUs (AMD EPYC)."]}